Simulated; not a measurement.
{"formula": "PbNb(PO4)2", "space_group": "C2/m", "property": "effective masses", "method": {"name": "r²SCAN without spin–orbit coupling or phonons, as the bare bands' conductivity masses, averaged over each edge's carriers at 300 K", "program": "The DFT code and BoltzTraP2 26.3.1"}, "notes": ["A carrier's mass is the harmonic mean over directions.", "The distance to the next band is the least at one k-point, among the states within 0.1 eV of the edge.", "The masses are averaged over magnetic domains.", "Spin–orbit coupling on its heavy atoms can change the masses markedly.", "The moments are held in their order, which a real crystal may have lost at 300 K. Another order, even of nearly the same energy, can halve or double a heavy mass.", "Values are capped at 50 mₑ. A heavier mass is only rough, and the interpolation's noise can make it far too light.", "The remaining notes are on the crystal's structure and ground state.", "r²SCAN can choose the wrong magnetic order, or give one to a crystal that really has none."], "caution": "Some of these results are doubtful; see the notes after them.", "structure": {"cell": {"a": 8.277, "b": 5.295, "c": 7.622, "beta": 93.65}, "sites": [["Pb", "2a", 0, 0, 0], ["Nb", "2c", 0, 0, 0.5], ["P", "4i", 0.3634, 0, 0.7265], ["O", "4i", 0.2301, 0, 0.5735], ["O", "4i", 0.299, 0, 0.9067], ["O", "8j", 0.034, 0.2594, 0.2983]], "relaxed_in": "r²SCAN", "starting_structure": "a calculated one from the Alexandria database"}, "values": {"electron_mass_mₑ": 5.8, "electron_masses_by_direction_mₑ": {"normal to the bc plane": 4.7, "along b": 4.7, "along c": 11}, "electron_density_of_states_mass_mₑ": 4.3, "effective_density_of_conduction_states_at_300_K_per_cm3": 2.2e+20, "distance_to_the_next_conduction_band_of_its_spin_eV": 0.14, "hole_mass_mₑ": 16, "hole_masses_by_direction_mₑ": {"along b": 6.3, "at 2° from c": 34, "at 2° from the normal to the bc plane": "over 50"}, "hole_density_of_states_mass_mₑ": 15, "effective_density_of_valence_states_at_300_K_per_cm3": 1.4e+21, "distance_to_the_next_valence_band_of_its_spin_eV": 2.88}, "ground_state": {"method": "r²SCAN", "program": "dft", "energy_above_hull_meV_per_atom": 36, "magnetic_order": "antiferromagnetic"}, "notes_on_the_results": {"notes": ["Holes: 6.27 mₑ along b, 34.1 at 2° from c and 220 at 2° from the normal to the bc plane, with a harmonic mean of 15.5. Their density-of-states mass, with all bands and valleys, is 14.6 mₑ. At the edge's own wavevector, the next band of its spin lies 3.13 eV lower. Among the states within 0.1 eV of the edge, that vertical distance falls to about 2.88 eV.", "The gap of these bands, 0.92 eV, is well under HSE06's, 2.27, so their edges may be other states than the real ones, or have other shapes.", "The magnetic cell is twice as large as the crystal's primitive cell. That folds the bands, so the next band can be the same one, brought from another wavevector.", "The remaining notes are on the crystal's structure and ground state.", "Without a U, the gap in r²SCAN of a compound with moments on an open d shell can be several times too narrow."], "on_the_method": {"known_error": "We have no test on magnets or on bands as narrow as its electrons' and holes', whose masses depend strongly on the functional, and whose real carriers often hop as small polarons."}}, "run_times": {"this_property": ["r²SCAN single point with band energies, 4 runs (24 atoms, 128 k-points, spin-polarised): from 54 s (bands at 101 k-points) to 2.4 min (bands at 295 k-points) on 16 vCPUs (Intel Xeon), summing to 6.3 min.", "BoltzTraP2, band interpolation and Boltzmann transport (24 atoms, 6 bands, 356 irreducible k-points): 4 s on 4 vCPUs (AMD EPYC).", "Together these used 1.7 vCPU-hours."]}}